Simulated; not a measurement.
{"formula": "Ni3Co3Se8", "space_group": "R-3m", "property": "Bader charges", "method": {"name": "r²SCAN, with Bader's analysis of the density", "program": "our DFT code", "known_error": "In our tests on over 100 crystals, our DFT code's and VASP's mean charges of an element differed by 0.01 e in the median, and by about 0.3 e at most, in perchlorates, where our DFT code's match a calculation with all the electrons."}, "notes": ["Sites are numbered by element in the order of the structure's list, and are given only where an element's atoms differ by 0.05 e or more.", "A Bader charge is not an oxidation state: in a salt it's usually smaller, and in an alloy it also counts how the atoms share the space.", "Our own script averages the atoms' charges, and gives any maximum of the density on a bond between two like atoms of a non-metal or metalloid to those atoms.", "Electrons between the atoms, as in an electride, count as an atom's unless the density has a maximum there."], "values": {"mean_charges_e": {"Ni": 0.41, "Co": 0.55, "Se": -0.36}, "charges_of_unlike_sites_e": {"Ni1": 0.48, "Ni2": 0.37}, "mean_basin_volumes_Å3": {"Ni": 12.8, "Co": 10.2, "Se": 21.2}}, "structure": {"cell": {"a": 6.944, "c": 17.152}, "sites": [["Ni", "3a", 0, 0, 0], ["Ni", "6c", 0, 0, 0.3744], ["Co", "9d", 0.5, 0, 0.5], ["Se", "6c", 0, 0, 0.2406], ["Se", "18h", 0.1556, 0.8444, 0.0876]], "relaxed_in": "r²SCAN", "starting_structure": "a calculated one from the Alexandria database"}, "ground_state": {"method": "r²SCAN", "program": "our DFT code", "energy_above_hull_meV_per_atom": 0, "magnetic_order": "none"}, "run_times": {"this_property": ["Our DFT code, r²SCAN single point with Bader charges (14 atoms, 7×7×7 k-mesh): 85 s on 4 vCPUs (Intel Xeon)."]}}